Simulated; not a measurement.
{"formula": "LiTlNd2Mo4O16", "space_group": "C2/c", "property": "point defect", "of": {"defect": "Mo vacancy", "site": ["Mo", "8f", 0.0127, 0.2474, 0.6495]}, "method": {"name": "HSE06 supercell at one k-point, with the atoms held where r²SCAN left them after a search in PBEsol, and corrected for its size", "program": "VASP 6.6.1, with our DFT code for the band gap and the permittivities, and pydefect 0.10.1 for the correction"}, "notes": ["Each charge's spin was chosen at a k-point that splits degenerate levels, and in PBEsol unless another came close there, so a higher one may be the true one. Only the nearest neighbours are listed, so longer bonds may be left out.", "In such a compound of Mo and Tl, HSE06's gap may be too wide as well as too narrow, and the levels' depths err with it.", "The remaining notes are on the crystal's structure and ground state.", "Nd is calculated as trivalent, with its 4f electrons held in the core, so their moment and levels are left out. Its PAW file is pslibrary's, regenerated with an added f projector that was set by agreement with VASP.", "The gap in r²SCAN is usually too narrow, but the 4f levels that are left out, above all Pr's and Tb's, can really lie inside a wide gap, and make the real one narrower still.", "The ground state's values with spin–orbit coupling are our DFT code's without it, plus the changes that VASP finds in r²SCAN, since our DFT code can't add it with our PAW files that hold 4f electrons in the core."], "caution": "Some of these results are doubtful; see the notes after them.", "structure": {"cell": {"a": 5.331, "b": 12.956, "c": 19.656, "beta": 93.43}, "sites": [["Li", "4e", 0, 0.1848, 0.25], ["Tl", "4e", 0, 0.4649, 0.25], ["Nd", "8f", -0.0001, 0.3536, 0.0337], ["Mo", "8f", 0.0127, 0.2474, 0.6495], ["Mo", "8f", 0.0168, 0.0621, 0.0929], ["O", "8f", 0.1024, 0.0936, 0.3298], ["O", "8f", 0.1263, 0.3635, 0.8296], ["O", "8f", 0.1509, 0.1658, 0.0431], ["O", "8f", 0.1704, 0.2611, 0.5694], ["O", "8f", 0.2222, 0.044, 0.6022], ["O", "8f", 0.231, 0.2119, 0.715], ["O", "8f", 0.235, 0.1561, 0.8651], ["O", "8f", 0.2452, 0.4802, 0.5401]], "relaxed_in": "r²SCAN", "starting_structure": "a calculated one from the Materials Project"}, "values": {"host_band_gap_eV": 3.81, "stable_charges": null, "transition_levels": [{"charges": "+1/-1", "above_valence_band_eV": null, "below_conduction_band_eV": null}, {"charges": "-1/-2", "above_valence_band_eV": 1.79, "below_conduction_band_eV": 2.02}, {"charges": "-2/-3", "above_valence_band_eV": 2.06, "below_conduction_band_eV": 1.75}, {"charges": "-3/-6", "above_valence_band_eV": null, "below_conduction_band_eV": null}]}, "ground_state": {"method": "r²SCAN", "program": "our DFT code", "energy_above_hull_meV_per_atom": 0, "magnetic_order_without_4f_moments": "none"}, "notes_on_the_results": {"notes": ["Charges from +2 to −6 were calculated, in a supercell of 144 atoms whose images lie 10.3 Å apart. There, at one mean-value k-point, away from Γ, VASP relaxed 63 defect structures with PBEsol, and then, with r²SCAN, the best at each charge that the defect held. A relaxation stops, often at its first step in the second functional, once it is predicted to gain under 4 meV more in the first or 8 meV in the second, and that gain is counted. One that runs out of steps may have up to 50 meV left. The size correction (after Kumagai and Oba) uses a static permittivity of 11.8 to 16.1 by axis. Of two sites it is on the one that is lowest at a charge of −6, by 1.94 eV in PBEsol. Its other charges were started only there, and on another site its levels may differ.", "VASP then ran HSE06 on nine of the defect's structures and on the perfect cell, with the atoms held. Those are the states that were stable in r²SCAN or might become so, and the hybrid hasn't tested any other charge. The valence-band top is the perfect cell's highest level, moved by r²SCAN's step from its k-point to the true top, and the gap of 3.8 eV is HSE06's by our DFT code. These values leave out spin–orbit coupling, which hardly changes the ground state's gap. The 4f electrons of Nd are held in the core, so any band edge, level or trapping that they would bring is left out.", "The study in r²SCAN has these doubts. The closed shell at a charge of 0 came out unstable beside a stable open one, from whose structure it wasn't started. So a lower form or spin of it may have been missed, and its energy and levels aren't settled. The closed shell at a charge of −4 came out unstable beside a stable open one, from whose structure it wasn't started. So a lower form or spin of it may have been missed, and its energy and levels aren't settled. That charge may be the lowest in mid-gap, so the energy there isn't settled. The hybrid ran only on its structures, so a level beside a charge of 0 and −4 isn't settled here either.", "As the Fermi level rises through the gap, the defect's charge seems to go from +1 to −1, then −2, then −3, then −6. (+1/−1) isn't settled, and came out 1.55 eV above the valence-band top and 2.27 eV below the conduction-band bottom. It takes more than one electron at once (negative U), and there the charge 0 lies 0.50 eV higher. (−1/−2) lies 1.79 eV above the valence-band top and 2.02 eV below the conduction-band bottom. (−2/−3) lies 2.06 eV above the valence-band top and 1.75 eV below the conduction-band bottom. (−3/−6) isn't settled, and came out 2.62 eV above the valence-band top and 1.19 eV below the conduction-band bottom. It takes more than one electron at once (negative U), and there the charge −4 lies 0.58 eV higher and −5 lies 0.66 eV higher.", "Counting from the valence-band top, the study from r²SCAN's energies, in the same gap, has (+1/−1) at 1.58 eV; (−1/−2) at 1.76 eV; (−2/−3) at 1.99 eV; (−3/−6) at 2.48 eV. Not all of that study's levels are settled.", "At a charge of −6, one O atom nearby moves 1.1 Å away from the site, and then has 1 Mo at 1.81 Å, while 5 other O atoms move 0.6 to 1.0 Å. At a charge of −3, with one unpaired electron and 94% of the atoms' spin on two O, one O atom nearby moves 2.3 Å, into the empty site, and then has 1 O at 1.36 Å. At a charge of −2, with two unpaired electrons and 95% of the atoms' spin on two O, one O atom nearby moves 1.8 Å, into the empty site, and then has 1 O at 1.23 Å, while one other O atom moves 1.0 Å. At a charge of −1, with one unpaired electron and 83% of the atoms' spin on two O, one O atom nearby moves 2.0 Å, into the empty site, and then has 2 O at 1.32 to 1.41 Å. At a charge of +1, with one unpaired electron and 93% of the atoms' spin on two O, one O atom nearby moves 2.1 Å, into the empty site, and then has 1 O at 1.33 Å, while one other O atom moves 1.9 Å, and 4 atoms have between them formed 2 O–O bonds of 1.25 to 1.33 Å.", "At a charge of −2, HSE06 leaves a force of 1.6 eV/Å, net of any in the perfect cell, on an atom, so that state might gain up to some tenths of an eV by relaxing.", "At a charge of −2 at least one starting structure didn't settle, or rearranged the whole cell, and is left out. At a charge of −4 or above, the vacancy's holes can bond the anions around it in many ways. So further starting structures brought those anions together, or moved one towards the empty site. The most promising new structures, if any, were also relaxed in r²SCAN, and count where it finds them clearly lower. A still lower one isn't ruled out. At a charge of −6 the correction for the cell's size is 2.9 eV. It takes the charge as a point, and hasn't been tested here at so high a charge, so what rests on that state is less sure than usual."], "on_the_method": {"known_error": "This sort of defect wasn't checked systematically, but donors' levels deeper than 0.1 eV were 0.3 eV from measured ones on average, and anion vacancies' 0.5 eV."}}, "run_times": {"this_property": ["Our DFT code, r²SCAN single point, 2 runs (48 atoms): 14 s (20 k-points) and 26 s (75 k-points) on 16 vCPUs (Intel Xeon).", "Our DFT code, HSE06 single point with band energies (48 atoms, 12 k-points, bands at 2 k-points): 4.5 min on 32 vCPUs (Intel Xeon).", "Our DFT code, r²SCAN single point with band energies (48 atoms, 45 k-points, bands at 4 k-points): 31 s on 16 vCPUs (Intel Xeon).", "Our DFT code, r²SCAN DFPT Γ-point phonons, permittivity and Born charges with their ground state (48 atoms, 20 k-points, 72-point k-mesh for the field's response in a reduced basis): 1.8 h on 16 vCPUs (Intel Xeon).", "pydefect, finite-size charge corrections, 74 runs: 2 to 4 s each on 4 vCPUs, summing to 3.0 min.", "Its runs, timed or not, include those on the perfect crystal, and the semilocal search for the defect's structures."]}}